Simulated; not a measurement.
{"formula": "LaSnOTe2", "space_group": "P4/nmm", "property": "relaxed structure and formation energy", "method": {"name": "r²SCAN+rVV10", "program": "dft", "known_error": "On layered crystals in our tests, it missed measured formation enthalpies by 0.08 eV per atom and volumes by 1.9% on average. Its competing phases and elements may have used any of our builds. Put on one zero, their energies agreed within 0.13 meV per atom in nine of ten, but about one magnetic run in fifty ended in another state."}, "notes": ["A learned potential took the relaxation's first steps, and DFT finished it. No distortion of lower symmetry was looked for, except any that an order of spins or orbitals brings, so the crystal may be unstable against one.", "The values with spin–orbit coupling rest on a further run, with no atom moved. All the others leave it out.", "The hull is built from a list of measured and predicted phases of these elements, in the same method. Most of those were relaxed by a learned potential and then loosely by DFT, which in a few left the potential's cell as it was.", "The states at the Fermi level are averaged over about 0.1 eV.", "A label such as Te1 counts that element's sites, in the structure's order.", "Our list of phases has no other structure of this formula, so none was compared."], "values": {"formation_energy_eV_per_atom": -1.746, "energy_above_hull_meV_per_atom": 41, "cohesive_energy_eV_per_atom": 4.86, "band_gap_eV": 0.0, "states_at_fermi_level_per_eV_per_atom": 0.19, "unenhanced_sommerfeld_coefficient_mJ_per_K2_per_mol_of_atoms": 0.44, "density_g_per_cm3": 6.26, "volume_Å3_per_atom": 28.04, "magnetic_order": "none", "formation_energy_with_spin_orbit_eV_per_atom": -1.746, "band_gap_with_spin_orbit_eV": 0.0, "states_at_fermi_level_with_spin_orbit_per_eV_per_atom": 0.23, "dimensions_of_bonding": 2, "is_polar": false, "nearest_neighbours_Å": {"La–O": 2.4, "Sn–Te": 2.75}, "neighbours": {"La": "4 O at 2.40 Å and 4 Te at 3.45 Å [LaO₄Te₄ square antiprism; 1 more Te at 4.20 Å]", "Sn": "5 Te (1 at 2.75 and 4 at 3.04 Å) [SnTe₅ square pyramid]", "O": "4 La at 2.40 Å", "Te1": "4 Sn at 3.04 Å", "Te2": "1 Sn at 2.75 Å and 4 La at 3.45 Å"}, "shortest_distances_of_other_pairs_Å": {"La–La": 3.79}, "lowest_mixture_of_other_formulas": [{"formula": "La2O2Te", "space_group": "I4/mmm", "share_of_atoms": 0.5, "formation_energy_eV_per_atom": -3.34, "structure_is_from": "the Materials Project"}, {"formula": "Sn3Te4", "space_group": "R-3m", "share_of_atoms": 0.467, "formation_energy_eV_per_atom": -0.252, "structure_is_from": "Alexandria"}, {"formula": "Te", "share_of_atoms": 0.033}], "energy_above_that_mixture_meV_per_atom": 41}, "structure": {"origin_choice": 2, "cell": {"a": 4.152, "c": 16.263}, "sites": [["La", "2c", 0.25, 0.25, 0.0736], ["Sn", "2c", 0.25, 0.25, 0.6464], ["O", "2a", 0.75, 0.25, 0], ["Te", "2c", 0.25, 0.25, 0.4028], ["Te", "2c", 0.25, 0.25, 0.8154]], "relaxed_in": "r²SCAN+rVV10", "before_relaxation": {"source": "a calculated one from the Alexandria database", "space_group": "P4/nmm", "origin_choice": 2, "cell": {"a": 4.176, "c": 16.745}, "sites": [["La", "2c", 0.25, 0.25, 0.0716], ["Sn", "2c", 0.25, 0.25, 0.6516], ["O", "2a", 0.75, 0.25, 0], ["Te", "2c", 0.25, 0.25, 0.3995], ["Te", "2c", 0.25, 0.25, 0.8189]]}}, "notes_on_the_results": {"notes": ["Through its 4 O and 4 Te, La shares faces with 4 La, edges with 4 La, and corners with 4 La and 4 Sn. Through its 5 Te, Sn shares edges with 4 Sn, and corners with 4 La and 4 Sn (Sn–Te–Sn 149°).", "The strongest bonds, judged by their lengths, form layers, and the shortest contact between those is Sn–Te at 3.96 Å.", "The formation energy is relative to double hcp La, grey Sn, O₂ molecules and trigonal Te.", "No lower state came from starting with parallel spins."]}, "run_times": {"relaxation_and_ground_state": ["The learned potential PET-MAD, first guess at the structure, which DFT may not use (10 atoms): 10 s on 4 vCPUs (Intel Xeon).", "r²SCAN+rVV10 single point, 4 runs (10 atoms): from 12 s (144 k-points, light settings) to 21 s (144 k-points, spin-polarised, light settings) on 4 vCPUs (AMD EPYC), summing to 65 s.", "r²SCAN+rVV10 relaxation, 2 runs (10 atoms): 16 s (243 k-points, 8 steps) and 17 s (324 k-points, 5 steps) on 16 vCPUs (AMD EPYC).", "r²SCAN+rVV10 single point with band energies (10 atoms, 196 k-points, bands at 102 k-points): 12 s on 16 vCPUs (AMD EPYC).", "r²SCAN+rVV10 single point with density of states (10 atoms, 98 k-points, 784-point k-mesh for the density of states): 12 s on 16 vCPUs (AMD EPYC).", "r²SCAN+rVV10+SOC single point with density of states (10 atoms, 98 k-points, 784-point k-mesh for the density of states): 31 s on 16 vCPUs (AMD EPYC).", "Together these used 28 vCPU-minutes."]}}